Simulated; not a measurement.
{"formula": "ZnP3", "space_group": "Pmmn", "property": "optical response and colour of a metal", "method": {"name": "r²SCAN", "program": "dft", "known_error": "In our tests on 21 metals, its reflectance near 633 nm missed the measured one by 4 percentage points in the median, but by 19 to 28 in copper, TiN and AuAl₂, and in an earlier test by 38 in VN."}, "notes": ["The spectrum is that of independent particles, without local fields or spin–orbit coupling. The free electrons' damping isn't calculated, but taken as 0.1 eV. The transitions between bands are smeared by 0.1 eV, and their lifetimes, which would smooth peaks and dips, are left out.", "A reflectance is a flat surface's at normal incidence, and the colour is that of its mirror reflection in daylight. They and ε are means over polarisations. The film is free-standing and has that mean ε, and the sunlight is AM1.5G. The sphere is far smaller than the wavelength, and a value for a range is a mean over photon energy. The dip is the lowest clear local minimum from 390 to 750 nm, and its place is only rough.", "The lowest plasmon is taken as the first energy at which ε₁ rises through zero with an ε₂ under 2, or under 5 if that zero is sharp. The strongest peak of energy loss can lie far higher."], "caution": "Some of these results are doubtful; see the notes after them.", "values": {"unscreened_plasma_energy_of_free_electrons_eV": 4.47, "least_unscreened_plasma_energy_over_polarisations_eV": 0.38, "polarisation_of_plasmon_and_onset": "along a", "lowest_plasmon_eV": 2.22, "interband_onset_eV": 1.35, "width_of_clear_window_above_plasmon_eV": 0.0, "reflectance_percent": {"450 nm": 34, "550 nm": 28, "633 nm": 42, "650 nm": 44}, "permittivity_at_633_nm": {"ε1": 7.4, "ε2": 1.7}, "dip_in_reflectance": {"wavelength_nm": 530, "reflectance_percent": 27}, "interband_ε2": {"0.5 eV": 0.02, "0.75 eV": 0.0, "1 eV": 0.03, "1.25 eV": 0.32, "1.5 eV": 0.93, "2 eV": 1.5, "3 eV": 6.3, "5 eV": 18}, "colour_CIELAB": {"L*": 63, "a*": 13, "b*": -2, "C*": 13}, "sunlight_absorbed_by_an_opaque_piece_percent": 56, "daylight_through_a_10_nm_film_percent": 69, "width_of_hyperbolic_range_eV": 1.72, "absorption_of_a_small_sphere_in_water_um2_per_um3": {"400 to 700 nm": 10, "700 to 1350 nm": 1.6}, "mean_interband_ε2_from_800_to_2500_nm": 0.23}, "structure": {"origin_choice": 2, "cell": {"a": 4.195, "b": 7.269, "c": 4.863}, "sites": [["Zn", "2a", 0.25, 0.25, 0.0842], ["P", "2b", 0.25, 0.75, 0.1544], ["P", "4e", 0.25, 0.0022, 0.4044]], "relaxed_in": "r²SCAN", "starting_structure": "a calculated one from the Alexandria database"}, "ground_state": {"method": "r²SCAN", "program": "dft", "energy_above_hull_meV_per_atom": 69, "magnetic_order": "none"}, "notes_on_the_results": {"notes": ["The free electrons' plasma energy is 4.47 eV (7.7 along a, 0.5 along b and 0.4 along c). The plasmon is given for light polarised along a, where the crystal conducts best. With the transitions between bands, the lowest plasmon lies at 2.22 eV, where that polarisation's ε₁ rises through zero and ε₂, with the free electrons' part, is 2.6. With such a loss a zero counts only if its width is under a fifth of its energy, and this one's width is 0.35 eV. By axis, the lowest plasmons are: 2.22 eV along a, none under 8 eV (a zero at 0.13 eV is too damped) along b and none under 8 eV (a zero at 5.29 eV is too damped) along c.", "Up to 8 eV, the mean ε₂ of the transitions between bands has a local peak of 20 at 4.5 eV. For light polarised along a, the ε₂ of the transitions between bands first reaches 1 at 1.35 eV. It is over 1 at the plasmon, so no clear window, in which it would stay under 1, opens there.", "At 633 nm, by axis, ε is −3.9 + 2.9i along a, 15 + 0.94i along b and 12 + 1.4i along c. Depending on the polarisation, it reflects 62% along a, 34% along b and 30% along c, a contrast of 32 points.", "Between 0.5 and 5 eV, a small sphere of it in water absorbs with its most prominent peak at 2.00 eV, where its cross-section for each volume is 26 μm² per μm³ and ε is −3.2 + 2.8i for the polarisation that absorbs most. The sphere's plasmon needs ε₁ near −3.5 and a small ε₂.", "From 0.3 eV, the lowest energy that is looked at, to 2.02 eV the crystal is hyperbolic: ε₁ is negative for one polarisation and positive for another, and in both larger in size than ε₂. The loss matters least at 1.05 eV, where ε is −43 + 5.2i along a, 12 + 0.04i along b and 10 + 0.04i along c. Its upper end is set by the negative ε₁, and just beyond it ε is −2.8 + 2.8i along a.", "Its free electrons move almost only along one direction. Such a metal often opens a gap by a Peierls distortion, which needs a larger cell or less symmetry than the relaxation allows."]}, "run_times": {"this_property": ["r²SCAN single point with independent-particle optics (8 atoms, 420 k-points, 44 empty bands): 9.6 min on 4 vCPUs (AMD EPYC)."]}}